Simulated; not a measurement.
{"formula": "Ca6AuGa5", "space_group": "Cmmm", "property": "Mössbauer parameters", "of": {"nucleus": "197Au"}, "method": {"name": "r²SCAN", "program": "dft", "known_error": "In our tests on ten salts, and no alloy, its splittings missed the measured ones by 0.4 mm/s on average, and by as much where they were small."}, "notes": ["The parameters are for atoms at rest. They are calculated with harder PAW data than usual. Velocities are for the γ ray of 77.3 keV.", "Spin–orbit coupling is left out, which can move the gradients at and beside Au. In our tests it moved some heavy elements' by next to nothing, and Bi's in Bi₂Se₃ by over half.", "The line was fitted to shifts from −1.47 to +2.45 mm/s, so one outside that range may be further off."], "caution": "Some of these results are doubtful; see the notes after them.", "values": {"sites": {"Au": {"isomer_shift_mm_per_s": null, "quadrupole_splitting_mm_per_s": null}}}, "structure": {"cell": {"a": 5.135, "b": 15.471, "c": 7.294}, "sites": [["Ca", "4k", 0, 0, 0.2463], ["Ca", "8n", 0, 0.3363, 0.2504], ["Au", "2b", 0.5, 0, 0], ["Ga", "2c", 0.5, 0, 0.5], ["Ga", "4i", 0, 0.1737, 0], ["Ga", "4j", 0, 0.169, 0.5]], "relaxed_in": "r²SCAN", "starting_structure": "a calculated one from the Alexandria database"}, "ground_state": {"method": "r²SCAN", "program": "dft", "energy_above_hull_meV_per_atom": 56, "magnetic_order": "none"}, "notes_on_the_results": {"notes": ["At Au the isomer shift comes out as +6.28 mm/s.", "At Au the quadrupole splitting comes out as 0.77 mm/s in size. That isn't given as a value, since a coarser mesh of k-points changes it by 0.19 mm/s.", "The isomer shift is against a source in Pt, from the density at the nucleus by a straight line that is fitted to the measured shifts of 12 sites. It misses those by nearly a fifth of their range, so the shift isn't given as a value."]}, "run_times": {"this_property": ["r²SCAN single point with electric field gradients, 2 runs (12 atoms, 800 eV cutoff): 32 s (320 k-points) and 55 s (648 k-points) on 16 vCPUs (AMD EPYC)."]}}